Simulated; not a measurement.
{"series": "Ti in place of Al at the grain boundaries of RhAl (CsCl type)", "what_changes": "the boundary", "about": "These values are gathered from the members' own records, and the series may have further members that aren't given here. A pair of members is compared in the methods that have both. The methods disagree on it if two put it in opposite orders, each by more than any stated margin, and it's otherwise too close to tell if one is within that margin. Signs are counted likewise. A percentage is null where the mean size is within the margin. Agreement between methods doesn't show that they're right.", "quantities": [{"quantity": "segregation energy, in eV: the guest's lowest form at the boundary less its lowest in the bulk, so negative where it's bound", "methods_and_checks": ["r²SCAN relaxations, from a learned potential's search, with the other methods as single points on those structures, scaled to their own lattices. They're at 0 K, with one guest in a small periodic cell. A guest is kept to its named sort of site, in the bulk too, though it may prefer another. In our tests on 6 cases in conducting compounds, twice the area moved the lowest segregation energy by 0.03 eV on average (3% of the mean size, and at most 0.05 eV), and the change in the work of separation by 0.02 eV on average (2% of the mean size, and at most 0.03 eV). Harder searches on other potentials found a form over 0.05 eV lower, in the bulk or at the boundary, in 1 of 20 random cases, and on the faces in 1 of 20. The wider cells were of NiAl, RuAl and TiN, the searches were in those, ZrN and TaN, and neither had a silicide or an antisite. Too few measurements could be compared to pass or fail our segregation energies in conducting compounds. Against the only one, a loosely measured free energy in NiAl, r²SCAN bound the guest too strongly, by 438% of the measured size."], "members": [{"member": "Σ3 (112)[1-10] symmetric tilt boundary", "r²SCAN": -0.23, "PBEsol": -0.21, "RPBE": -0.19}, {"member": "Σ5 (310)[001] symmetric tilt boundary", "r²SCAN": -0.39, "PBEsol": -0.34, "RPBE": -0.32}, {"member": "Σ3 (111)[1-10] symmetric tilt boundary", "r²SCAN": -0.18, "PBEsol": -0.17, "RPBE": -0.17}], "agreement": {"margin": 0.05, "all methods": {"on_each_member's_sign": {"agree": 3, "disagree": 0}, "on_each_pair's_order": {"agree": 2, "disagree": 0, "too_close_to_tell": 1}}, "PBEsol against r²SCAN": {"on_each_member's_sign": {"agree": 3, "disagree": 0}, "on_each_pair's_order": {"agree": 2, "disagree": 0, "too_close_to_tell": 1}, "mean_difference": 0.0267, "mean_absolute_difference_as_percent_of_the_mean_size": 10.0, "mean_absolute_difference_in_changes_between_members_as_percent_of_their_mean_size": 19.0}, "RPBE against r²SCAN": {"on_each_member's_sign": {"agree": 3, "disagree": 0}, "on_each_pair's_order": {"agree": 2, "disagree": 0, "too_close_to_tell": 1}, "mean_difference": 0.04, "mean_absolute_difference_as_percent_of_the_mean_size": 15.0, "mean_absolute_difference_in_changes_between_members_as_percent_of_their_mean_size": 28.6}}}, {"quantity": "change in the ideal work of separation, in eV for each guest, when the boundary is parted into two free faces, with the guest in its lowest form on or just under either face", "methods_and_checks": ["r²SCAN relaxations, from a learned potential's search, with the other methods as single points on those structures, scaled to their own lattices. They're at 0 K, with one guest in a small periodic cell. A guest is kept to its named sort of site, in the bulk too, though it may prefer another. In our tests on 6 cases in conducting compounds, twice the area moved the lowest segregation energy by 0.03 eV on average (3% of the mean size, and at most 0.05 eV), and the change in the work of separation by 0.02 eV on average (2% of the mean size, and at most 0.03 eV). Harder searches on other potentials found a form over 0.05 eV lower, in the bulk or at the boundary, in 1 of 20 random cases, and on the faces in 1 of 20. The wider cells were of NiAl, RuAl and TiN, the searches were in those, ZrN and TaN, and neither had a silicide or an antisite. Too few measurements could be compared to pass or fail our changes to cohesion in conducting compounds. r²SCAN had the right sign for 0 of 2 guests that mechanical tests find to strengthen NiAl's boundaries, or for 2 of 2 with the guest left where the cut finds it. No other compound was checked."], "members": [{"member": "Σ3 (112)[1-10] symmetric tilt boundary", "r²SCAN": -0.2, "PBEsol": -0.2, "RPBE": -0.17}, {"member": "Σ5 (310)[001] symmetric tilt boundary", "r²SCAN": -0.07, "PBEsol": -0.09, "RPBE": -0.07}, {"member": "Σ3 (111)[1-10] symmetric tilt boundary", "note": "So its faces are metastable, and the value of a guest that disturbs them is unsure by up to about 0.3 eV. ", "r²SCAN": -0.53, "PBEsol": -0.46, "RPBE": -0.42}], "agreement": {"margin": 0.05, "all methods": {"on_each_member's_sign": {"agree": 3, "disagree": 0}, "on_each_pair's_order": {"agree": 3, "disagree": 0}}, "PBEsol against r²SCAN": {"on_each_member's_sign": {"agree": 3, "disagree": 0}, "on_each_pair's_order": {"agree": 3, "disagree": 0}, "mean_difference": 0.0167, "mean_absolute_difference_as_percent_of_the_mean_size": 11.2, "mean_absolute_difference_in_changes_between_members_as_percent_of_their_mean_size": 19.6}, "RPBE against r²SCAN": {"on_each_member's_sign": {"agree": 3, "disagree": 0}, "on_each_pair's_order": {"agree": 3, "disagree": 0}, "mean_difference": 0.0467, "mean_absolute_difference_as_percent_of_the_mean_size": 17.5, "mean_absolute_difference_in_changes_between_members_as_percent_of_their_mean_size": 23.9}}}]}